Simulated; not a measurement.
{"formula": "Ca2FeWO6", "space_group": "P1", "property": "relaxed structure and formation energy", "method": {"name": "r²SCAN+U (U = 2.5 eV on Fe and 3 eV on W)", "program": "dft", "known_error": "On oxides and halides with a U in our tests, it missed measured formation enthalpies by 0.03 eV per atom and volumes by 1% on average. Its competing phases and elements may have used any of our builds. Put on one zero, their energies agreed within 0.13 meV per atom in nine of ten, but about one magnetic run in fifty ended in another state."}, "notes": ["A learned potential took the relaxation's first steps, and DFT finished it. No distortion of lower symmetry was looked for, except any that an order of spins or orbitals brings, so the crystal may be unstable against one.", "The values with spin–orbit coupling rest on a further run, with no atom moved and the spins started along c. All the others leave it out.", "The hull is built from a list of measured and predicted phases of these elements, in the same method. Most of those were relaxed by a learned potential and then loosely by DFT, which in a few left the potential's cell as it was.", "The energies of the metals with a U, and of O₂, F₂ and Cl₂, each have a shift that is fitted to measured formation enthalpies.", "A label such as Ca1 counts that element's sites, in the structure's order.", "The formation energy is relative to fcc Ca, Fe's fitted energy, W's fitted energy and O₂'s fitted energy.", "Its gap is called direct or indirect in the zone of the magnetic cell, which is twice as large as the crystal's primitive cell and folds its bands.", "The formation energy isn't corrected for spin–orbit coupling.", "In our tests on oxides, the gap in r²SCAN with a U missed measured ones by 0.5 eV on average, and was about as often too wide as too narrow.", "r²SCAN+U can choose the wrong magnetic order, or give one to a crystal that really has none."], "caution": "Some of these results are doubtful; see the notes after them.", "values": {"formation_energy_eV_per_atom": -2.649, "energy_above_hull_meV_per_atom": 26, "band_gap_eV": 1.75, "gap_is_direct": true, "least_direct_gap_eV": 1.75, "density_g_per_cm3": 5.75, "volume_Å3_per_atom": 12.0, "magnetic_order": "antiferromagnetic", "kind_of_order_is_decided_in_this_method": true, "net_moment_μB_per_formula_unit": 0.0, "band_gap_with_spin_orbit_eV": 1.67, "dimensions_of_bonding": 3, "is_polar": true, "nearest_neighbours_Å": {"W–O": 1.89, "Fe–O": 2.02, "Ca–O": 2.3}, "neighbours": {"Ca1 and Ca2": "9 O (6 at 2.30 to 2.57 and 3 at 3.05 to 3.16 Å) [3 more O at 3.26 to 3.32 Å]", "Fe": "6 O at 2.02 to 2.19 Å [FeO₆ octahedron, angles 86 to 100°]", "W": "6 O at 1.89 to 1.96 Å [WO₆ octahedron, angles 86 to 95°]", "O1, O2, O3, O4 and O5": "1 W at 1.89 to 1.94 Å, 1 Fe at 2.09 to 2.19 Å and 3 Ca (2 at 2.30 to 2.57 and 1 at 3.05 to 3.12 Å)", "O6": "1 W at 1.96 Å, 1 Fe at 2.02 Å (W–O–Fe 149°) and 2 Ca at 2.31 and 2.50 Å"}, "shortest_distances_of_other_pairs_Å": {"Ca–W": 3.14, "Ca–Fe": 3.17, "Fe–W": 3.84, "Ca–Ca": 3.85}, "lowest_mixture_of_other_formulas": [{"formula": "Ca3WO6", "space_group": "R-3", "share_of_atoms": 0.5, "formation_energy_eV_per_atom": -3.064, "structure_is_from": "the Materials Project"}, {"formula": "CaWO4", "space_group": "I4_1/a", "share_of_atoms": 0.3, "formation_energy_eV_per_atom": -2.815, "structure_is_from": "the Materials Project"}, {"formula": "Fe3O4", "space_group": "Imma", "share_of_atoms": 0.175, "formation_energy_eV_per_atom": -1.65, "structure_is_from": "the Materials Project"}, {"formula": "Fe", "share_of_atoms": 0.025}], "energy_above_that_mixture_meV_per_atom": 16}, "structure": {"cell": {"a": 5.545, "b": 5.54, "c": 5.486, "alpha": 119.4, "beta": 90.95, "gamma": 119.57}, "sites": [["Ca", "1a", 0, 0, 0], ["Ca", "1a", 0.4967, 0.996, 0.4947], ["Fe", "1a", 0.2614, 0.5264, 0.7893], ["W", "1a", 0.7668, 0.5347, 0.3007], ["O", "1a", 0.0125, 0.4599, 0.082], ["O", "1a", 0.0935, 0.0095, 0.5587], ["O", "1a", 0.4507, 0.0692, 0.0771], ["O", "1a", 0.5509, 0.6442, 0.5622], ["O", "1a", 0.6124, 0.6284, 0.073], ["O", "1a", 0.9187, 0.4689, 0.5714]], "relaxed_in": "r²SCAN+U (U = 2.5 eV on Fe and 3 eV on W)", "before_relaxation": {"source": "a calculated one from the Materials Project", "space_group": "P1", "cell": {"a": 5.602, "b": 5.608, "c": 5.616, "alpha": 119.23, "beta": 90.57, "gamma": 119.7}, "sites": [["Ca", "1a", 0, 0, 0], ["Ca", "1a", 0.498, 0.9948, 0.4919], ["Fe", "1a", 0.2667, 0.5341, 0.8018], ["W", "1a", 0.7726, 0.5443, 0.3163], ["O", "1a", 0.0171, 0.4652, 0.093], ["O", "1a", 0.1031, 0.0176, 0.5724], ["O", "1a", 0.4505, 0.0788, 0.0987], ["O", "1a", 0.5588, 0.6614, 0.5804], ["O", "1a", 0.6206, 0.6429, 0.0912], ["O", "1a", 0.9213, 0.4739, 0.5814]]}}, "notes_on_the_results": {"notes": ["Through its 9 O, each Ca shares faces with 1 Fe and 1 W, edges with 6 Ca, 3 Fe and 3 W, and corners with 6 Ca. Through its 6 O, Fe shares faces with 2 Ca, edges with 6 Ca, and corners with 6 W. Through its 6 O, W shares faces with 2 Ca, edges with 6 Ca, and corners with 6 Fe.", "The crystal lies 26 meV per atom above another structure of this formula, one from the Materials Project in space group P2_1/c. That structure has a formation energy of −2.676 eV per atom and 11.8 Å³ per atom, and is listed with 20 atoms in its primitive cell. On its own mesh of k-points, that structure's gap is 1.6 eV in r²SCAN+U (a full calculation may find another magnetic order, and a gap that differs by about 1 eV).", "The Ca₃WO₆ in the mixture lies 8 meV per atom below a measured form, which is in space group P2_1/c (COD 1563081).", "The lowest calculated mixture of competing phases rests on the fitted energy of Fe, with which that metal's compounds are usually off by 0.1 eV for each of its atoms, and seldom by over 0.3. Alloys and other metal-rich compounds of Fe are left out in r²SCAN+U, and one of them might lower the mixture.", "Occupations of the d shells' natural orbitals, out of 1 for each spin, with U = 2.5 eV on Fe and 3 eV on W: Fe, majority 1.00 × 2, 0.99 × 3 and minority 0.96, 0.12, 0.09, 0.04 × 2; W, 0.40 × 2, 0.36, 0.35, 0.33 in both spins.", "The electrons with a U may settle in several states, and this is the lowest that a search found in this cell."]}, "run_times": {"relaxation_and_ground_state": ["The learned potential PET-OMat, first guess at the structure, which DFT may not use (10 atoms): 10 s on 4 vCPUs (AMD EPYC).", "r²SCAN+U single point, 16 runs: from 9 s (10 atoms, 48 k-points, light settings) to 84 s (10 atoms, 4×4×4 k-mesh, spin-polarised) on 4 vCPUs (Intel Xeon), summing to 11 min.", "r²SCAN+U single point, 2 runs (20 atoms, spin-polarised): 22 s (32 k-points, light settings) and 2.0 min (196 k-points) on 16 vCPUs (Intel Xeon).", "r²SCAN+U search for the lowest filling of the orbitals, 2 runs (spin-polarised, light settings): 49 s (10 atoms, 3×3×3 k-mesh) and 1.9 min (20 atoms, 12 k-points) on 4 vCPUs (Intel Xeon).", "r²SCAN+U relaxation, 3 runs (10 atoms, spin-polarised): from 43 s (7×7×7 k-mesh, 2 steps) to 72 s (392 k-points, 2 steps) on 16 vCPUs, summing to 2.9 min.", "r²SCAN+U single point with band energies, 3 runs (20 atoms, spin-polarised): from 8 s (24 k-points, bands at 12 k-points) to 72 s (196 k-points, bands at 155 k-points) on 16 vCPUs (AMD EPYC), summing to 2.2 min.", "r²SCAN+U+SOC single point with band energies (20 atoms, 24 k-points, bands at 12 k-points): 19 s on 16 vCPUs (AMD EPYC).", "Together these used 2.9 vCPU-hours."]}}